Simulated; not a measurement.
{"formula": "TiCrFeGa", "space_group": "F-43m", "property": "orbital make-up of the electronic states", "method": {"name": "r²SCAN, with Löwdin's projections of the states", "program": "our DFT code", "known_error": "In our tests on 61 crystals, our DFT code and VASP agreed within 0.05 eV on a centre and 1 point on a share nine times in ten, but another choice of orbitals often changes a share by 10 to 60% of itself, and typically moves a centre by 0.1 eV, or by 0.3 for an early metal's d and 0.7 for a metal's p."}, "notes": ["Our DFT code projects the states on free atoms' orbitals, made orthogonal by Löwdin's method, and our own script averages over energy, so counts and shares are approximate.", "A shell's centre is the mean energy of the middle 80% of its filled states, over all its element's atoms, and its marks are the means around their 10% and 90% points. Its count includes its share of the bonds, so a formally empty shell has one too.", "Energies are from the valence-band top, and states are counted down to −12 eV, or −17 for Ti 3d, Cr 3d, Ga 4s and Ga 4p. A shell may have gaps between its marks, so its centre is a mean and needn't be a level. Weight in a distant band can pull a mark far out, and the centre too.", "The shares of the highest filled and the lowest empty state are means over any states that are degenerate with them. Those within 0.3 eV can differ, since a flatter band nearby can outweigh that state.", "The rest of the states lies in shells that aren't named, such as most elements' outer s, or in no orbital, as between the atoms. Most metals' empty p shells aren't projected on, so their neighbours' counts and shares take in part of that weight.", "The remaining notes are on the crystal's structure and ground state.", "r²SCAN puts the magnetic metals Cr, Fe and Co too low in energy beside many of their compounds, so one that has been made can seem unstable, most of all where that element is among its competing phases.", "r²SCAN can choose the wrong magnetic order, or give one to a crystal that really has none."], "caution": "The crystal's structure or ground state is in some doubt; see the notes after the results.", "values": {"filled_shells": {"Ti 3d": {"electrons_per_atom": 3.0, "centre_eV": -2.17, "lower_mark_eV": -4.7, "upper_mark_eV": -1.0}, "Cr 3d": {"electrons_per_atom": 5.0, "centre_eV": -2.63, "lower_mark_eV": -4.5, "upper_mark_eV": -1.4}, "Fe 3d": {"electrons_per_atom": 7.0, "centre_eV": -1.78, "lower_mark_eV": -3.3, "upper_mark_eV": -1.0}, "Ga 4s": {"electrons_per_atom": 1.2, "centre_eV": -7.68, "lower_mark_eV": -9.0, "upper_mark_eV": -3.7}, "Ga 4p": {"electrons_per_atom": 2.7, "centre_eV": -3.42, "lower_mark_eV": -5.4, "upper_mark_eV": -1.3}}, "shares_within_0.3_eV_of_the_valence_band_top_percent": {"Ti 3d": 44, "Fe 3d": 28, "Cr 3d": 16, "Ga 4p": 3, "the rest": 9}, "shares_within_0.3_eV_of_the_conduction_band_bottom_percent": {"Cr 3d": 41, "Ti 3d": 37, "Fe 3d": 13, "Ga 4p": 3, "Ga 4s": 2, "the rest": 5}, "shares_of_the_highest_filled_state_percent": {"Ti 3d": 53, "Fe 3d": 21, "Cr 3d": 14, "the rest": 11}, "shares_of_the_lowest_empty_state_percent": {"Ti 3d": 43, "Cr 3d": 43, "Fe 3d": 3, "Ga 4p": 3, "Ga 4s": 2, "the rest": 6}, "other_spins_edge_below_the_valence_band_top_eV": 0.83, "other_spins_edge_above_the_conduction_band_bottom_eV": 0.41, "top_and_bottom_have_opposite_spins": true}, "structure": {"cell": {"a": 5.953}, "sites": [["Ti", "4a", 0, 0, 0], ["Cr", "4c", 0.25, 0.25, 0.25], ["Fe", "4d", 0.75, 0.75, 0.75], ["Ga", "4b", 0.5, 0.5, 0.5]], "relaxed_in": "r²SCAN", "starting_structure": "a calculated one from the Open Quantum Materials Database"}, "ground_state": {"method": "r²SCAN", "program": "our DFT code", "energy_above_hull_meV_per_atom": 58, "magnetic_order": "ferromagnetic"}, "notes_on_the_results": {"notes": ["The remaining notes are on the crystal's structure and ground state.", "Calculated moments can open a gap as narrow as this crystal's in one that is really a metal, as r²SCAN's do in TaSe₂, though a real gap may also be wider."]}, "run_times": {"this_property": ["Our DFT code, r²SCAN single point with density of states (4 atoms, 9×9×9 k-mesh, 16×16×16 k-mesh for the density of states, spin-polarised): 34 s on 4 vCPUs (AMD EPYC)."]}}